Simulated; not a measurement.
{"material": "amorphous Al₀.₈Sm₀.₂O₁.₀₉N₀.₂₇ on GaN", "family": "amorphous insulators on GaN and silicon carbide", "design": {"channel": "GaN", "host": "Al", "guest": "Sm", "share": 0.2, "nitrogen": 0.2}, "what": "one periodic stack of amorphous Al₀.₈Sm₀.₂O₁.₀₉N₀.₂₇ and GaN(0001), with two interfaces", "formula": "Al44Ga120Sm11H18N137O66", "method": "Quenched from the melt with the learned potential PET-MAD, and partly relaxed in r²SCAN (our DFT code) with the channel's inner planes held. The barriers use this stack's line-up, HSE06 edges for the channel, and dielectric-dependent PBE0 edges for the vibrating glass. The channel is two mirrored halves, whose backs are capped with hydrogen and face each other across a gap.", "check_against_measurements": {"summary": "Barriers for holes were compared with 18 photoemission values from three groups, mostly of simple oxides on GaN. A change of insulator within one group's values was 0.63 eV off, against 1.03 eV for predicting no change, but among the metal oxides alone it was hardly better than predicting no change. Barriers for electrons failed the same check (1.6 eV off, no better than no change), and oxynitrides, the interface's own dipole and the other properties are unchecked.", "properties": {"barrier for holes": {"bar": "missed, with an error in a change of 0.63 eV, where 0.5 was allowed and predicting no change gives 1.03", "least_change_taken_as_resolved": "0.65 eV"}}, "failed": {"barrier for electrons": "an error in a change of 1.63 eV, against a bar of 0.50 and 1.60 for predicting no change"}}, "known_limit": "Against 12 measured cases on GaN and SiC, ten of this method's conduction edges were within about 0.8 eV, as often high as low. MgO's was about 3 eV too low, and that of an oxide of Al and Ti 1.5 eV too high. So a change in the barrier for electrons between insulators was no better than predicting none. Where our DFT code holds a lanthanide's 4f shell in the core, it uses pslibrary's PAW files with an added f projector. That projector was set by agreement with VASP, so a repeat in VASP isn't wholly independent.", "caveats": ["The learned potential treated Sm as Y. DFT has Sm with its 4f shell in the core, so the edges leave out any 4f levels.", "By our own rule, a cell is partly crystallised if its cations' strongest Bragg peak is over half a perfect crystal's. Glassy ones have 0.15 to 0.4 of it, and some lie between.", "The hybrid's gaps of these glasses can miss those of real films by about 2 eV either way. Silica's is 9.9 eV against a measured 8.9 (Afanas'ev and Stesmans, 2000), and MgO's barriers on GaN are 2.3 eV for holes and 0.1 for electrons, against a measured 1.2 and 2.8 (Supardan and colleagues, 2019)."], "against_photoemission": "This very pair wasn't compared. In the check's Al₂O₃ on GaN, the insulator's conduction edge over the channel's valence edge is 0.13 eV above the median of 3 series of measurements (whose values span 0.8 eV), and the barrier for holes is within 0.1 eV of the median of 2 series of measurements (whose values span 0.8 eV). Nitrogen moves the valence edge, and this design may miss by another amount.", "quench_ps": 13.8, "partly_crystallised": false, "strongest_bragg_peak_of_the_cations": 0.202, "barriers_ev": {"electrons": 2.024, "holes": 0.207}, "r2scan_gap_at_one_k_point_ev": 1.609, "largest_force_left_ev_angstrom": 0.053, "structure_from_learned_potential": {"lattice_angstrom": [[9.567, 5.524, 0.0], [-9.567, 5.524, 0.0], [0.0, 0.0, 46.132]], "sites_fractional": [["Ga", 0.9984, 0.4911, 0.6066], ["Ga", 0.1723, 0.8386, 0.6047], ["Ga", 0.9909, 0.9922, 0.6098], ["Ga", 0.1674, 0.3294, 0.6082], ["Ga", 0.3258, 0.664, 0.607], ["Ga", 0.3343, 0.1686, 0.61], ["Ga", 0.5087, 0.5075, 0.6064], ["Ga", 0.6595, 0.8322, 0.607], ["Ga", 0.5008, 0.005, 0.6094], ["Ga", 0.6695, 0.3329, 0.6058], ["Ga", 0.8446, 0.6676, 0.6094], ["Ga", 0.8342, 0.1647, 0.6084], ["N", 0.1605, 0.6624, 0.5931], ["N", 0.3403, 0.0093, 0.5934], ["N", 0.162, 0.1596, 0.5961], ["N", 0.3347, 0.498, 0.5952], ["N", 0.4938, 0.8338, 0.5942], ["N", 0.5018, 0.3356, 0.5942], ["N", 0.6766, 0.6734, 0.5947], ["N", 0.8299, 0.997, 0.5945], ["N", 0.6698, 0.1665, 0.5938], ["N", 0.835, 0.4989, 0.594], ["N", 0.0023, 0.8368, 0.5938], ["N", 0.0019, 0.3271, 0.5935], ["Ga", 0.1657, 0.6659, 0.5512], ["Ga", 0.3354, 0.0023, 0.5516], ["Ga", 0.166, 0.1649, 0.5527], ["Ga", 0.3332, 0.4994, 0.5519], ["Ga", 0.4991, 0.8341, 0.5518], ["Ga", 0.4996, 0.3328, 0.5518], ["Ga", 0.6689, 0.6681, 0.5519], ["Ga", 0.8335, 1.0, 0.552], ["Ga", 0.6669, 0.166, 0.5517], ["Ga", 0.8338, 0.5005, 0.5516], ["Ga", 0.9998, 0.8341, 0.5517], ["Ga", 0.0001, 0.3321, 0.5515], ["N", 0.0, 0.5, 0.538], ["N", 0.1667, 0.8333, 0.538], ["N", 0.0, 0.0, 0.538], ["N", 0.1667, 0.3333, 0.538], ["N", 0.3333, 0.6667, 0.538], ["N", 0.3333, 0.1667, 0.538], ["N", 0.5, 0.5, 0.538], ["N", 0.6667, 0.8333, 0.538], ["N", 0.5, 0.0, 0.538], ["N", 0.6667, 0.3333, 0.538], ["N", 0.8333, 0.6667, 0.538], ["N", 0.8333, 0.1667, 0.538], ["Ga", 0.0, 0.5, 0.4956], ["Ga", 0.1667, 0.8333, 0.4956], ["Ga", 0.0, 0.0, 0.4956], ["Ga", 0.1667, 0.3333, 0.4956], ["Ga", 0.3333, 0.6667, 0.4956], ["Ga", 0.3333, 0.1667, 0.4956], ["Ga", 0.5, 0.5, 0.4956], ["Ga", 0.6667, 0.8333, 0.4956], ["Ga", 0.5, 0.0, 0.4956], ["Ga", 0.6667, 0.3333, 0.4956], ["Ga", 0.8333, 0.6667, 0.4956], ["Ga", 0.8333, 0.1667, 0.4956], ["N", 0.1667, 0.6667, 0.4817], ["N", 0.3333, 1.0, 0.4817], ["N", 0.1667, 0.1667, 0.4817], ["N", 0.3333, 0.5, 0.4817], ["N", 0.5, 0.8333, 0.4817], ["N", 0.5, 0.3333, 0.4817], ["N", 0.6667, 0.6667, 0.4817], ["N", 0.8333, 1.0, 0.4817], ["N", 0.6667, 0.1667, 0.4817], ["N", 0.8333, 0.5, 0.4817], ["N", 0.0, 0.8333, 0.4817], ["N", 1.0, 0.3333, 0.4817], ["Ga", 0.1667, 0.6667, 0.4393], ["Ga", 0.3333, 1.0, 0.4393], ["Ga", 0.1667, 0.1667, 0.4393], ["Ga", 0.3333, 0.5, 0.4393], ["Ga", 0.5, 0.8333, 0.4393], ["Ga", 0.5, 0.3333, 0.4393], ["Ga", 0.6667, 0.6667, 0.4393], ["Ga", 0.8333, 1.0, 0.4393], ["Ga", 0.6667, 0.1667, 0.4393], ["Ga", 0.8333, 0.5, 0.4393], ["Ga", 0.0, 0.8333, 0.4393], ["Ga", 1.0, 0.3333, 0.4393], ["N", 0.0, 0.5, 0.4254], ["N", 0.1667, 0.8333, 0.4254], ["N", 0.0, 0.0, 0.4254], ["N", 0.1667, 0.3333, 0.4254], ["N", 0.3333, 0.6667, 0.4254], ["N", 0.3333, 0.1667, 0.4254], ["N", 0.5, 0.5, 0.4254], ["N", 0.6667, 0.8333, 0.4254], ["N", 0.5, 0.0, 0.4254], ["N", 0.6667, 0.3333, 0.4254], ["N", 0.8333, 0.6667, 0.4254], ["N", 0.8333, 0.1667, 0.4254], ["Ga", 0.0, 0.5, 0.383], ["Ga", 0.1667, 0.8333, 0.383], ["Ga", 0.0, 0.0, 0.383], ["Ga", 0.1667, 0.3333, 0.383], ["Ga", 0.3333, 0.6667, 0.383], ["Ga", 0.3333, 0.1667, 0.383], ["Ga", 0.5, 0.5, 0.383], ["Ga", 0.6667, 0.8333, 0.383], ["Ga", 0.5, 0.0, 0.383], ["Ga", 0.6667, 0.3333, 0.383], ["Ga", 0.8333, 0.6667, 0.383], ["Ga", 0.8333, 0.1667, 0.383], ["N", 0.1667, 0.6667, 0.3691], ["N", 0.3333, 1.0, 0.3691], ["N", 0.1667, 0.1667, 0.3691], ["N", 0.3333, 0.5, 0.3691], ["N", 0.5, 0.8333, 0.3691], ["N", 0.5, 0.3333, 0.3691], ["N", 0.6667, 0.6667, 0.3691], ["N", 0.8333, 1.0, 0.3691], ["N", 0.6667, 0.1667, 0.3691], ["N", 0.8333, 0.5, 0.3691], ["N", 0.0, 0.8333, 0.3691], ["N", 1.0, 0.3333, 0.3691], ["H", 0.3333, 1.0, 0.347], ["H", 0.1667, 0.1667, 0.347], ["H", 0.3333, 0.5, 0.347], ["H", 0.5, 0.8333, 0.347], ["H", 0.6667, 0.6667, 0.347], ["H", 0.6667, 0.1667, 0.347], ["H", 0.8333, 0.5, 0.347], ["H", 0.0, 0.8333, 0.347], ["H", 1.0, 0.3333, 0.347], ["Ga", 0.0017, 0.5035, 0.0043], ["Ga", 0.1723, 0.8391, 0.0023], ["Ga", 0.004, 0.0066, 0.9976], ["Ga", 0.17, 0.3373, 0.9996], ["Ga", 0.3364, 0.6651, 1.0], ["Ga", 0.3294, 0.1633, 0.001], ["Ga", 0.5011, 0.5033, 0.0016], ["Ga", 0.6753, 0.842, 0.9985], ["Ga", 0.5016, 0.0001, 0.9956], ["Ga", 0.6675, 0.3304, 0.0013], ["Ga", 0.8373, 0.6717, 0.0017], ["Ga", 0.8417, 0.1713, 0.9998], ["N", 0.1718, 0.6709, 0.0145], ["N", 0.3405, 0.0027, 0.0142], ["N", 0.1671, 0.1701, 0.014], ["N", 0.3351, 0.5002, 0.0144], ["N", 0.5031, 0.8335, 0.0121], ["N", 0.4998, 0.3338, 0.0129], ["N", 0.6681, 0.6711, 0.0137], ["N", 0.8397, 0.0044, 0.0142], ["N", 0.6686, 0.1636, 0.0136], ["N", 0.8322, 0.5024, 0.0149], ["N", 0.004, 0.8391, 0.0137], ["N", 0.0056, 0.3379, 0.0149], ["Ga", 0.1682, 0.6677, 0.0569], ["Ga", 0.3358, 0.0007, 0.0563], ["Ga", 0.1659, 0.1666, 0.0561], ["Ga", 0.3329, 0.4998, 0.0566], ["Ga", 0.501, 0.8343, 0.0551], ["Ga", 0.4999, 0.3331, 0.0562], ["Ga", 0.6667, 0.6681, 0.0563], ["Ga", 0.8345, 0.0006, 0.056], ["Ga", 0.6665, 0.1649, 0.0557], ["Ga", 0.8325, 0.5002, 0.0571], ["Ga", 0.0007, 0.8351, 0.0563], ["Ga", 0.0005, 0.3326, 0.0568], ["N", 0.0, 0.5, 0.0702], ["N", 0.1667, 0.8333, 0.0702], ["N", 0.0, 0.0, 0.0702], ["N", 0.1667, 0.3333, 0.0702], ["N", 0.3333, 0.6667, 0.0702], ["N", 0.3333, 0.1667, 0.0702], ["N", 0.5, 0.5, 0.0702], ["N", 0.6667, 0.8333, 0.0702], ["N", 0.5, 0.0, 0.0702], ["N", 0.6667, 0.3333, 0.0702], ["N", 0.8333, 0.6667, 0.0702], ["N", 0.8333, 0.1667, 0.0702], ["Ga", 0.0, 0.5, 0.1126], ["Ga", 0.1667, 0.8333, 0.1126], ["Ga", 0.0, 0.0, 0.1126], ["Ga", 0.1667, 0.3333, 0.1126], ["Ga", 0.3333, 0.6667, 0.1126], ["Ga", 0.3333, 0.1667, 0.1126], ["Ga", 0.5, 0.5, 0.1126], ["Ga", 0.6667, 0.8333, 0.1126], ["Ga", 0.5, 0.0, 0.1126], ["Ga", 0.6667, 0.3333, 0.1126], ["Ga", 0.8333, 0.6667, 0.1126], ["Ga", 0.8333, 0.1667, 0.1126], ["N", 0.1667, 0.6667, 0.1265], ["N", 0.3333, 1.0, 0.1265], ["N", 0.1667, 0.1667, 0.1265], ["N", 0.3333, 0.5, 0.1265], ["N", 0.5, 0.8333, 0.1265], ["N", 0.5, 0.3333, 0.1265], ["N", 0.6667, 0.6667, 0.1265], ["N", 0.8333, 1.0, 0.1265], ["N", 0.6667, 0.1667, 0.1265], ["N", 0.8333, 0.5, 0.1265], ["N", 0.0, 0.8333, 0.1265], ["N", 1.0, 0.3333, 0.1265], ["Ga", 0.1667, 0.6667, 0.1689], ["Ga", 0.3333, 1.0, 0.1689], ["Ga", 0.1667, 0.1667, 0.1689], ["Ga", 0.3333, 0.5, 0.1689], ["Ga", 0.5, 0.8333, 0.1689], ["Ga", 0.5, 0.3333, 0.1689], ["Ga", 0.6667, 0.6667, 0.1689], ["Ga", 0.8333, 1.0, 0.1689], ["Ga", 0.6667, 0.1667, 0.1689], ["Ga", 0.8333, 0.5, 0.1689], ["Ga", 0.0, 0.8333, 0.1689], ["Ga", 1.0, 0.3333, 0.1689], ["N", 0.0, 0.5, 0.1828], ["N", 0.1667, 0.8333, 0.1828], ["N", 0.0, 0.0, 0.1828], ["N", 0.1667, 0.3333, 0.1828], ["N", 0.3333, 0.6667, 0.1828], ["N", 0.3333, 0.1667, 0.1828], ["N", 0.5, 0.5, 0.1828], ["N", 0.6667, 0.8333, 0.1828], ["N", 0.5, 0.0, 0.1828], ["N", 0.6667, 0.3333, 0.1828], ["N", 0.8333, 0.6667, 0.1828], ["N", 0.8333, 0.1667, 0.1828], ["Ga", 0.0, 0.5, 0.2252], ["Ga", 0.1667, 0.8333, 0.2252], ["Ga", 0.0, 0.0, 0.2252], ["Ga", 0.1667, 0.3333, 0.2252], ["Ga", 0.3333, 0.6667, 0.2252], ["Ga", 0.3333, 0.1667, 0.2252], ["Ga", 0.5, 0.5, 0.2252], ["Ga", 0.6667, 0.8333, 0.2252], ["Ga", 0.5, 0.0, 0.2252], ["Ga", 0.6667, 0.3333, 0.2252], ["Ga", 0.8333, 0.6667, 0.2252], ["Ga", 0.8333, 0.1667, 0.2252], ["N", 0.1667, 0.6667, 0.2391], ["N", 0.3333, 1.0, 0.2391], ["N", 0.1667, 0.1667, 0.2391], ["N", 0.3333, 0.5, 0.2391], ["N", 0.5, 0.8333, 0.2391], ["N", 0.5, 0.3333, 0.2391], ["N", 0.6667, 0.6667, 0.2391], ["N", 0.8333, 1.0, 0.2391], ["N", 0.6667, 0.1667, 0.2391], ["N", 0.8333, 0.5, 0.2391], ["N", 0.0, 0.8333, 0.2391], ["N", 1.0, 0.3333, 0.2391], ["H", 0.3333, 1.0, 0.2612], ["H", 0.1667, 0.1667, 0.2612], ["H", 0.3333, 0.5, 0.2612], ["H", 0.5, 0.8333, 0.2612], ["H", 0.6667, 0.6667, 0.2612], ["H", 0.6667, 0.1667, 0.2612], ["H", 0.8333, 0.5, 0.2612], ["H", 0.0, 0.8333, 0.2612], ["H", 1.0, 0.3333, 0.2612], ["Al", 0.5746, 0.6788, 0.8923], ["O", 0.1022, 0.3357, 0.8132], ["O", 0.1791, 0.3404, 0.9584], ["O", 0.1571, 0.9544, 0.7524], ["Sm", 0.8829, 0.1428, 0.734], ["Al", 0.4574, 0.7642, 0.6663], ["O", 0.3117, 0.0243, 0.9137], ["O", 0.952, 0.4185, 0.8463], ["Al", 0.159, 0.976, 0.9415], ["O", 0.8193, 0.6907, 0.9617], ["Al", 0.8104, 0.8037, 0.7284], ["O", 0.0579, 0.83, 0.8104], ["Al", 0.8624, 0.8498, 0.9399], ["O", 0.0153, 0.8537, 0.915], ["O", 0.6309, 0.6344, 0.8043], ["O", 0.396, 0.8425, 0.6917], ["O", 0.4157, 0.7497, 0.7664], ["O", 0.8957, 0.7229, 0.7464], ["O", 0.6303, 0.8428, 0.6474], ["N", 0.163, 0.8498, 0.8611], ["Al", 0.9398, 0.813, 0.6722], ["Al", 0.0292, 0.188, 0.9409], ["Al", 0.65, 0.7555, 0.8369], ["Al", 0.6632, 0.5884, 0.9426], ["Sm", 0.5329, 0.8304, 0.7261], ["O", 0.0048, 0.4583, 0.6462], ["O", 0.5572, 0.5184, 0.6458], ["N", 0.1917, 0.7125, 0.9133], ["O", 0.3767, 0.1182, 0.7943], ["O", 0.8139, 0.5241, 0.8098], ["O", 0.446, 0.3471, 0.8251], ["N", 0.5155, 0.9927, 0.9546], ["N", 0.6437, 0.3462, 0.7426], ["N", 0.1228, 0.5851, 0.8033], ["N", 0.3522, 0.2031, 0.6511], ["Al", 0.2385, 0.2453, 0.6719], ["N", 0.7221, 0.0989, 0.8493], ["O", 0.9946, 0.5116, 0.9635], ["Al", 0.7661, 0.4559, 0.8966], ["O", 0.4968, 0.5175, 0.9598], ["Al", 0.2359, 0.6851, 0.7737], ["O", 0.4975, 0.6679, 0.6917], ["O", 0.3092, 0.6596, 0.6463], ["N", 0.5978, 0.8598, 0.8114], ["O", 0.019, 0.3207, 0.7018], ["O", 0.7215, 0.2334, 0.7007], ["Al", 0.6318, 0.2019, 0.8434], ["O", 0.525, 0.0417, 0.6497], ["N", 0.1019, 0.2021, 0.757], ["Sm", 0.8508, 0.7254, 0.7925], ["O", 0.4215, 0.3873, 0.7541], ["Al", 0.4273, 0.4819, 0.8378], ["O", 0.6108, 0.0443, 0.7491], ["O", 0.6705, 0.7708, 0.7518], ["O", 0.729, 0.0644, 0.9081], ["O", 0.7734, 0.73, 0.6922], ["O", 0.837, 0.8845, 0.8308], ["Al", 0.317, 0.7042, 0.8877], ["O", 0.914, 0.3656, 0.749], ["O", 0.9097, 0.6794, 0.647], ["Sm", 0.3245, 0.9933, 0.6781], ["N", 0.258, 0.2368, 0.71], ["Al", 0.6228, 0.9741, 0.8788], ["O", 0.4413, 0.0948, 0.8473], ["N", 0.4395, 0.9003, 0.8895], ["O", 0.2911, 0.6193, 0.9605], ["Sm", 0.1011, 0.6634, 0.6678], ["O", 0.3804, 0.5678, 0.8112], ["Al", 0.3776, 0.9075, 0.9272], ["Al", 0.6957, 0.0278, 0.9449], ["Al", 0.8072, 0.4008, 0.7231], ["O", 0.3485, 0.3555, 0.9147], ["Al", 0.4636, 0.3116, 0.724], ["O", 0.2258, 0.4985, 0.74], ["N", 0.0155, 0.0146, 0.9555], ["O", 0.7332, 0.976, 0.7007], ["Al", 0.1528, 0.6532, 0.9499], ["Sm", 0.0455, 0.9618, 0.8528], ["N", 0.8314, 0.1592, 0.6505], ["Al", 0.0689, 0.7862, 0.7321], ["Al", 0.3382, 0.1712, 0.8301], ["N", 0.69, 0.3523, 0.8654], ["O", 0.1443, 0.3004, 0.65], ["O", 0.881, 0.1171, 0.7936], ["O", 0.4055, 0.622, 0.9076], ["Sm", 0.8936, 0.2573, 0.8817], ["O", 0.2827, 0.8533, 0.7956], ["O", 0.9575, 0.527, 0.7049], ["Sm", 0.5106, 0.9952, 0.7934], ["Al", 0.9974, 0.3135, 0.6642], ["Al", 0.5277, 0.3519, 0.6588], ["O", 0.1775, 0.8301, 0.9613], ["O", 0.7098, 0.7252, 0.9173], ["Al", 0.7862, 0.9803, 0.6647], ["Al", 0.1254, 0.081, 0.7335], ["Al", 0.7681, 0.0078, 0.8209], ["O", 0.4354, 0.1354, 0.7146], ["O", 0.9288, 0.9505, 0.6516], ["Al", 0.2253, 0.2862, 0.885], ["O", 0.7204, 0.8856, 0.9586], ["Al", 0.3352, 0.9791, 0.8753], ["Al", 0.2046, 0.9696, 0.7896], ["O", 0.5714, 0.5951, 0.8594], ["O", 0.2718, 0.4219, 0.8585], ["Al", 0.0697, 0.4828, 0.7275], ["O", 0.6588, 0.231, 0.8051], ["Sm", 0.926, 0.3689, 0.7992], ["N", 0.0903, 0.8427, 0.6945], ["N", 0.0509, 0.2091, 0.901], ["Al", 0.5921, 0.1686, 0.7296], ["O", 0.8992, 0.6125, 0.8778], ["O", 0.1399, 0.6793, 0.7425], ["O", 0.1498, 0.0935, 0.8124], ["O", 0.6639, 0.3235, 0.6474], ["O", 0.6447, 0.4616, 0.9189], ["Al", 0.8416, 0.4912, 0.8463], ["Al", 0.6849, 0.1846, 0.663], ["Al", 0.2075, 0.509, 0.8282], ["O", 0.6403, 0.83, 0.8716], ["Al", 0.0633, 0.7448, 0.8933], ["Al", 0.0708, 0.1868, 0.7951], ["O", 0.9464, 0.9784, 0.7236], ["Al", 0.1696, 0.7433, 0.8274], ["Sm", 0.4666, 0.253, 0.931], ["N", 0.8627, 0.1919, 0.9583], ["O", 0.2528, 0.6596, 0.8522], ["Sm", 0.5812, 0.3754, 0.7879], ["Al", 0.2535, 0.3559, 0.7418], ["Al", 0.524, 0.703, 0.7878], ["Al", 0.8476, 0.3505, 0.9499], ["O", 0.6828, 0.3298, 0.9615], ["O", 0.3051, 0.1303, 0.9616], ["O", 0.8643, 0.3916, 0.9136], ["O", 0.5506, 0.4273, 0.6939], ["O", 0.2478, 0.1536, 0.8651], ["Al", 0.6015, 0.6004, 0.6814], ["O", 0.2088, 0.8552, 0.6427], ["Al", 0.3356, 0.4852, 0.939]]}, "structure_after_r2scan": {"lattice_angstrom": [[9.567, 5.524, 0.0], [-9.567, 5.524, 0.0], [0.0, 0.0, 46.132]], "sites_fractional": [["Ga", 0.999, 0.4935, 0.6069], ["Ga", 0.1705, 0.8362, 0.6052], ["Ga", 0.9908, 0.9919, 0.6095], ["Ga", 0.1666, 0.3291, 0.6081], ["Ga", 0.3274, 0.664, 0.607], ["Ga", 0.3335, 0.1695, 0.6103], ["Ga", 0.5087, 0.5068, 0.6064], ["Ga", 0.6601, 0.832, 0.6068], ["Ga", 0.5002, 0.0033, 0.609], ["Ga", 0.6691, 0.3321, 0.606], ["Ga", 0.8436, 0.6668, 0.6093], ["Ga", 0.8338, 0.1651, 0.6084], ["N", 0.162, 0.6624, 0.5929], ["N", 0.3392, 0.0087, 0.5938], ["N", 0.1619, 0.1598, 0.5958], ["N", 0.3348, 0.4971, 0.595], ["N", 0.4947, 0.8336, 0.5938], ["N", 0.5017, 0.3351, 0.5942], ["N", 0.6758, 0.6728, 0.5944], ["N", 0.8301, 0.9976, 0.5943], ["N", 0.669, 0.1659, 0.5937], ["N", 0.8344, 0.498, 0.5939], ["N", 0.0021, 0.8364, 0.5935], ["N", 0.0016, 0.328, 0.5934], ["Ga", 0.1659, 0.6659, 0.5513], ["Ga", 0.3352, 0.0023, 0.552], ["Ga", 0.1659, 0.1649, 0.5528], ["Ga", 0.3332, 0.4993, 0.5521], ["Ga", 0.4992, 0.8341, 0.5518], ["Ga", 0.4996, 0.3327, 0.5519], ["Ga", 0.669, 0.6681, 0.552], ["Ga", 0.8335, 0.0001, 0.5521], ["Ga", 0.6669, 0.166, 0.5518], ["Ga", 0.8337, 0.5003, 0.5517], ["Ga", 0.9999, 0.8342, 0.5518], ["Ga", 0.0, 0.3323, 0.5516], ["N", 0.0, 0.5, 0.538], ["N", 0.1667, 0.8333, 0.538], ["N", 0.0, 0.0, 0.538], ["N", 0.1667, 0.3333, 0.538], ["N", 0.3333, 0.6667, 0.538], ["N", 0.3333, 0.1667, 0.538], ["N", 0.5, 0.5, 0.538], ["N", 0.6667, 0.8333, 0.538], ["N", 0.5, 0.0, 0.538], ["N", 0.6667, 0.3333, 0.538], ["N", 0.8333, 0.6667, 0.538], ["N", 0.8333, 0.1667, 0.538], ["Ga", 0.0, 0.5, 0.4956], ["Ga", 0.1667, 0.8333, 0.4956], ["Ga", 0.0, 0.0, 0.4956], ["Ga", 0.1667, 0.3333, 0.4956], ["Ga", 0.3333, 0.6667, 0.4956], ["Ga", 0.3333, 0.1667, 0.4956], ["Ga", 0.5, 0.5, 0.4956], ["Ga", 0.6667, 0.8333, 0.4956], ["Ga", 0.5, 0.0, 0.4956], ["Ga", 0.6667, 0.3333, 0.4956], ["Ga", 0.8333, 0.6667, 0.4956], ["Ga", 0.8333, 0.1667, 0.4956], ["N", 0.1667, 0.6667, 0.4817], ["N", 0.3333, 1.0, 0.4817], ["N", 0.1667, 0.1667, 0.4817], ["N", 0.3333, 0.5, 0.4817], ["N", 0.5, 0.8333, 0.4817], ["N", 0.5, 0.3333, 0.4817], ["N", 0.6667, 0.6667, 0.4817], ["N", 0.8333, 1.0, 0.4817], ["N", 0.6667, 0.1667, 0.4817], ["N", 0.8333, 0.5, 0.4817], ["N", 0.0, 0.8333, 0.4817], ["N", 1.0, 0.3333, 0.4817], ["Ga", 0.1667, 0.6667, 0.4393], ["Ga", 0.3333, 1.0, 0.4393], ["Ga", 0.1667, 0.1667, 0.4393], ["Ga", 0.3333, 0.5, 0.4393], ["Ga", 0.5, 0.8333, 0.4393], ["Ga", 0.5, 0.3333, 0.4393], ["Ga", 0.6667, 0.6667, 0.4393], ["Ga", 0.8333, 1.0, 0.4393], ["Ga", 0.6667, 0.1667, 0.4393], ["Ga", 0.8333, 0.5, 0.4393], ["Ga", 0.0, 0.8333, 0.4393], ["Ga", 1.0, 0.3333, 0.4393], ["N", 0.0, 0.5, 0.4254], ["N", 0.1667, 0.8333, 0.4254], ["N", 0.0, 0.0, 0.4254], ["N", 0.1667, 0.3333, 0.4254], ["N", 0.3333, 0.6667, 0.4254], ["N", 0.3333, 0.1667, 0.4254], ["N", 0.5, 0.5, 0.4254], ["N", 0.6667, 0.8333, 0.4254], ["N", 0.5, 0.0, 0.4254], ["N", 0.6667, 0.3333, 0.4254], ["N", 0.8333, 0.6667, 0.4254], ["N", 0.8333, 0.1667, 0.4254], ["Ga", 0.0, 0.5, 0.383], ["Ga", 0.1667, 0.8333, 0.383], ["Ga", 0.0, 0.0, 0.383], ["Ga", 0.1667, 0.3333, 0.383], ["Ga", 0.3333, 0.6667, 0.383], ["Ga", 0.3333, 0.1667, 0.383], ["Ga", 0.5, 0.5, 0.383], ["Ga", 0.6667, 0.8333, 0.383], ["Ga", 0.5, 0.0, 0.383], ["Ga", 0.6667, 0.3333, 0.383], ["Ga", 0.8333, 0.6667, 0.383], ["Ga", 0.8333, 0.1667, 0.383], ["N", 0.1667, 0.6667, 0.3691], ["N", 0.3333, 1.0, 0.3691], ["N", 0.1667, 0.1667, 0.3691], ["N", 0.3333, 0.5, 0.3691], ["N", 0.5, 0.8333, 0.3691], ["N", 0.5, 0.3333, 0.3691], ["N", 0.6667, 0.6667, 0.3691], ["N", 0.8333, 1.0, 0.3691], ["N", 0.6667, 0.1667, 0.3691], ["N", 0.8333, 0.5, 0.3691], ["N", 0.0, 0.8333, 0.3691], ["N", 1.0, 0.3333, 0.3691], ["H", 0.3333, 1.0, 0.347], ["H", 0.1667, 0.1667, 0.347], ["H", 0.3333, 0.5, 0.347], ["H", 0.5, 0.8333, 0.347], ["H", 0.6667, 0.6667, 0.347], ["H", 0.6667, 0.1667, 0.347], ["H", 0.8333, 0.5, 0.347], ["H", 0.0, 0.8333, 0.347], ["H", 1.0, 0.3333, 0.347], ["Ga", 0.9982, 0.5012, 0.0046], ["Ga", 0.1683, 0.8367, 0.0025], ["Ga", 0.0001, 0.0031, 0.9985], ["Ga", 0.1655, 0.3349, 0.9997], ["Ga", 0.3324, 0.6631, 0.0001], ["Ga", 0.3255, 0.1613, 0.0008], ["Ga", 0.4975, 0.5022, 0.0018], ["Ga", 0.6713, 0.8407, 0.9984], ["Ga", 0.4965, 0.9976, 0.9954], ["Ga", 0.6645, 0.3281, 0.0013], ["Ga", 0.8334, 0.6697, 0.0019], ["Ga", 0.8369, 0.1681, 0.0], ["N", 0.1684, 0.669, 0.0148], ["N", 0.3365, 0.0009, 0.0143], ["N", 0.1642, 0.1687, 0.0143], ["N", 0.3311, 0.4982, 0.0146], ["N", 0.4995, 0.8317, 0.0122], ["N", 0.4968, 0.3322, 0.0128], ["N", 0.6647, 0.6701, 0.0139], ["N", 0.8356, 0.0019, 0.0145], ["N", 0.6644, 0.1609, 0.0138], ["N", 0.8289, 0.5007, 0.015], ["N", 0.0005, 0.8361, 0.0143], ["N", 0.0016, 0.3354, 0.0151], ["Ga", 0.1679, 0.6676, 0.057], ["Ga", 0.3355, 0.0005, 0.0562], ["Ga", 0.1657, 0.1667, 0.0562], ["Ga", 0.3323, 0.4995, 0.0566], ["Ga", 0.5006, 0.8341, 0.055], ["Ga", 0.4994, 0.3328, 0.056], ["Ga", 0.6663, 0.6682, 0.0563], ["Ga", 0.8338, 0.0002, 0.0561], ["Ga", 0.6659, 0.1644, 0.0557], ["Ga", 0.832, 0.5, 0.0571], ["Ga", 0.0002, 0.8346, 0.0564], ["Ga", 0.0001, 0.3322, 0.0568], ["N", 0.0, 0.5, 0.0702], ["N", 0.1667, 0.8333, 0.0702], ["N", 0.0, 0.0, 0.0702], ["N", 0.1667, 0.3333, 0.0702], ["N", 0.3333, 0.6667, 0.0702], ["N", 0.3333, 0.1667, 0.0702], ["N", 0.5, 0.5, 0.0702], ["N", 0.6667, 0.8333, 0.0702], ["N", 0.5, 0.0, 0.0702], ["N", 0.6667, 0.3333, 0.0702], ["N", 0.8333, 0.6667, 0.0702], ["N", 0.8333, 0.1667, 0.0702], ["Ga", 0.0, 0.5, 0.1126], ["Ga", 0.1667, 0.8333, 0.1126], ["Ga", 0.0, 0.0, 0.1126], ["Ga", 0.1667, 0.3333, 0.1126], ["Ga", 0.3333, 0.6667, 0.1126], ["Ga", 0.3333, 0.1667, 0.1126], ["Ga", 0.5, 0.5, 0.1126], ["Ga", 0.6667, 0.8333, 0.1126], ["Ga", 0.5, 0.0, 0.1126], ["Ga", 0.6667, 0.3333, 0.1126], ["Ga", 0.8333, 0.6667, 0.1126], ["Ga", 0.8333, 0.1667, 0.1126], ["N", 0.1667, 0.6667, 0.1265], ["N", 0.3333, 1.0, 0.1265], ["N", 0.1667, 0.1667, 0.1265], ["N", 0.3333, 0.5, 0.1265], ["N", 0.5, 0.8333, 0.1265], ["N", 0.5, 0.3333, 0.1265], ["N", 0.6667, 0.6667, 0.1265], ["N", 0.8333, 1.0, 0.1265], ["N", 0.6667, 0.1667, 0.1265], ["N", 0.8333, 0.5, 0.1265], ["N", 0.0, 0.8333, 0.1265], ["N", 1.0, 0.3333, 0.1265], ["Ga", 0.1667, 0.6667, 0.1689], ["Ga", 0.3333, 1.0, 0.1689], ["Ga", 0.1667, 0.1667, 0.1689], ["Ga", 0.3333, 0.5, 0.1689], ["Ga", 0.5, 0.8333, 0.1689], ["Ga", 0.5, 0.3333, 0.1689], ["Ga", 0.6667, 0.6667, 0.1689], ["Ga", 0.8333, 1.0, 0.1689], ["Ga", 0.6667, 0.1667, 0.1689], ["Ga", 0.8333, 0.5, 0.1689], ["Ga", 0.0, 0.8333, 0.1689], ["Ga", 1.0, 0.3333, 0.1689], ["N", 0.0, 0.5, 0.1828], ["N", 0.1667, 0.8333, 0.1828], ["N", 0.0, 0.0, 0.1828], ["N", 0.1667, 0.3333, 0.1828], ["N", 0.3333, 0.6667, 0.1828], ["N", 0.3333, 0.1667, 0.1828], ["N", 0.5, 0.5, 0.1828], ["N", 0.6667, 0.8333, 0.1828], ["N", 0.5, 0.0, 0.1828], ["N", 0.6667, 0.3333, 0.1828], ["N", 0.8333, 0.6667, 0.1828], ["N", 0.8333, 0.1667, 0.1828], ["Ga", 0.0, 0.5, 0.2252], ["Ga", 0.1667, 0.8333, 0.2252], ["Ga", 0.0, 0.0, 0.2252], ["Ga", 0.1667, 0.3333, 0.2252], ["Ga", 0.3333, 0.6667, 0.2252], ["Ga", 0.3333, 0.1667, 0.2252], ["Ga", 0.5, 0.5, 0.2252], ["Ga", 0.6667, 0.8333, 0.2252], ["Ga", 0.5, 0.0, 0.2252], ["Ga", 0.6667, 0.3333, 0.2252], ["Ga", 0.8333, 0.6667, 0.2252], ["Ga", 0.8333, 0.1667, 0.2252], ["N", 0.1667, 0.6667, 0.2391], ["N", 0.3333, 1.0, 0.2391], ["N", 0.1667, 0.1667, 0.2391], ["N", 0.3333, 0.5, 0.2391], ["N", 0.5, 0.8333, 0.2391], ["N", 0.5, 0.3333, 0.2391], ["N", 0.6667, 0.6667, 0.2391], ["N", 0.8333, 1.0, 0.2391], ["N", 0.6667, 0.1667, 0.2391], ["N", 0.8333, 0.5, 0.2391], ["N", 0.0, 0.8333, 0.2391], ["N", 1.0, 0.3333, 0.2391], ["H", 0.3333, 1.0, 0.2612], ["H", 0.1667, 0.1667, 0.2612], ["H", 0.3333, 0.5, 0.2612], ["H", 0.5, 0.8333, 0.2612], ["H", 0.6667, 0.6667, 0.2612], ["H", 0.6667, 0.1667, 0.2612], ["H", 0.8333, 0.5, 0.2612], ["H", 0.0, 0.8333, 0.2612], ["H", 1.0, 0.3333, 0.2612], ["Al", 0.5646, 0.6836, 0.8941], ["O", 0.0601, 0.3159, 0.8169], ["O", 0.1692, 0.3355, 0.9588], ["O", 0.1462, 0.9528, 0.7533], ["Sm", 0.8561, 0.1133, 0.738], ["Al", 0.4653, 0.7691, 0.6666], ["O", 0.2974, 0.0103, 0.9139], ["O", 0.9579, 0.4403, 0.8466], ["Al", 0.1506, 0.9693, 0.942], ["O", 0.8114, 0.6877, 0.9623], ["Al", 0.8286, 0.8182, 0.7248], ["O", 0.0348, 0.8236, 0.8103], ["Al", 0.8553, 0.8467, 0.9403], ["O", 0.0057, 0.851, 0.9154], ["O", 0.5976, 0.6304, 0.8043], ["O", 0.3875, 0.8329, 0.6918], ["O", 0.3922, 0.7251, 0.7683], ["O", 0.8928, 0.7225, 0.7439], ["O", 0.6344, 0.8421, 0.647], ["N", 0.1467, 0.8456, 0.8612], ["Al", 0.9438, 0.8127, 0.6706], ["Al", 0.0183, 0.1766, 0.9422], ["Al", 0.634, 0.7508, 0.8387], ["Al", 0.6551, 0.5854, 0.9431], ["Sm", 0.5277, 0.8212, 0.7287], ["O", 0.0085, 0.4618, 0.6457], ["O", 0.5598, 0.5182, 0.6455], ["N", 0.1817, 0.7069, 0.9135], ["O", 0.3554, 0.1285, 0.7961], ["O", 0.7934, 0.529, 0.8118], ["O", 0.4179, 0.3457, 0.8303], ["N", 0.5052, 0.9881, 0.9544], ["N", 0.6268, 0.344, 0.7443], ["N", 0.0996, 0.5814, 0.8008], ["N", 0.3505, 0.2079, 0.6515], ["Al", 0.2365, 0.251, 0.6725], ["N", 0.7084, 0.0979, 0.8483], ["O", 0.9894, 0.5074, 0.9642], ["Al", 0.7652, 0.4569, 0.8981], ["O", 0.4899, 0.5187, 0.9605], ["Al", 0.2062, 0.6291, 0.7685], ["O", 0.4977, 0.6651, 0.6917], ["O", 0.3202, 0.6603, 0.6461], ["N", 0.5656, 0.8482, 0.8162], ["O", 0.0257, 0.3319, 0.7004], ["O", 0.6931, 0.2249, 0.7008], ["Al", 0.6176, 0.2029, 0.845], ["O", 0.5239, 0.0338, 0.6492], ["N", 0.0911, 0.1908, 0.7592], ["Sm", 0.8289, 0.7345, 0.79], ["O", 0.4102, 0.4017, 0.7539], ["Al", 0.3832, 0.4694, 0.8434], ["O", 0.593, 0.0389, 0.7501], ["O", 0.7208, 0.8322, 0.7504], ["O", 0.7114, 0.0714, 0.908], ["O", 0.7756, 0.7351, 0.6902], ["O", 0.8158, 0.8797, 0.8296], ["Al", 0.3008, 0.6955, 0.8869], ["O", 0.8877, 0.348, 0.7472], ["O", 0.9069, 0.6771, 0.6463], ["Sm", 0.3241, 0.9972, 0.6789], ["N", 0.2528, 0.2468, 0.7109], ["Al", 0.6131, 0.9726, 0.8783], ["O", 0.4285, 0.0964, 0.849], ["N", 0.4278, 0.8911, 0.8886], ["O", 0.2835, 0.6158, 0.961], ["Sm", 0.1189, 0.6624, 0.672], ["O", 0.3311, 0.5413, 0.8154], ["Al", 0.3683, 0.8979, 0.9267], ["Al", 0.6865, 0.0266, 0.9445], ["Al", 0.782, 0.3935, 0.7225], ["O", 0.3377, 0.3511, 0.916], ["Al", 0.4538, 0.3177, 0.7253], ["O", 0.1873, 0.4812, 0.746], ["N", 0.0086, 0.0072, 0.9571], ["O", 0.7209, 0.975, 0.699], ["Al", 0.1451, 0.6493, 0.9501], ["Sm", 0.0179, 0.956, 0.8584], ["N", 0.8306, 0.16, 0.6504], ["Al", 0.068, 0.7876, 0.7323], ["Al", 0.3156, 0.1677, 0.8326], ["N", 0.6895, 0.3522, 0.8671], ["O", 0.1419, 0.2999, 0.6494], ["O", 0.8544, 0.1009, 0.7921], ["O", 0.3945, 0.6215, 0.9087], ["Sm", 0.8942, 0.2592, 0.88], ["O", 0.2693, 0.8663, 0.7997], ["O", 0.9316, 0.5138, 0.7041], ["Sm", 0.4919, 0.9985, 0.7961], ["Al", 0.9964, 0.3151, 0.6634], ["Al", 0.5285, 0.3524, 0.6592], ["O", 0.1676, 0.8238, 0.9618], ["O", 0.7008, 0.7214, 0.9182], ["Al", 0.7891, 0.9809, 0.6647], ["Al", 0.1253, 0.084, 0.7332], ["Al", 0.745, 0.9972, 0.8206], ["O", 0.4127, 0.1328, 0.7188], ["O", 0.9321, 0.9526, 0.6506], ["Al", 0.2063, 0.2717, 0.8884], ["O", 0.7135, 0.8856, 0.9585], ["Al", 0.3206, 0.9687, 0.8748], ["Al", 0.1856, 0.9701, 0.7915], ["O", 0.539, 0.5939, 0.8609], ["O", 0.2301, 0.4081, 0.8643], ["Al", 0.039, 0.462, 0.7257], ["O", 0.6407, 0.2378, 0.8073], ["Sm", 0.8896, 0.3604, 0.7973], ["N", 0.0894, 0.8439, 0.6946], ["N", 0.0296, 0.1784, 0.9026], ["Al", 0.5725, 0.1649, 0.7316], ["O", 0.8871, 0.6147, 0.879], ["O", 0.1334, 0.6713, 0.7381], ["O", 0.1261, 0.0879, 0.8158], ["O", 0.6594, 0.3173, 0.6472], ["O", 0.6417, 0.4596, 0.9201], ["Al", 0.8329, 0.4973, 0.8471], ["Al", 0.6796, 0.1778, 0.6635], ["Al", 0.1535, 0.4951, 0.8307], ["O", 0.6501, 0.8376, 0.874], ["Al", 0.0546, 0.7414, 0.8936], ["Al", 0.0478, 0.1772, 0.797], ["O", 0.9586, 0.9912, 0.717], ["Al", 0.1484, 0.7425, 0.8253], ["Sm", 0.4634, 0.2408, 0.9297], ["N", 0.8558, 0.1866, 0.9586], ["O", 0.2288, 0.6548, 0.8521], ["Sm", 0.5542, 0.3828, 0.7907], ["Al", 0.2354, 0.35, 0.7435], ["Al", 0.4682, 0.6825, 0.7969], ["Al", 0.8448, 0.3469, 0.95], ["O", 0.6796, 0.323, 0.9617], ["O", 0.297, 0.1238, 0.9617], ["O", 0.8678, 0.3957, 0.9142], ["O", 0.55, 0.4283, 0.6942], ["O", 0.2333, 0.1473, 0.8681], ["Al", 0.6043, 0.6015, 0.6807], ["O", 0.2039, 0.849, 0.643], ["Al", 0.3275, 0.4829, 0.9396]]}, "definitions": "The barrier for holes is the channel's valence edge less the insulator's, and that for electrons is the insulator's conduction edge less the channel's. By our own rule, the glass's valence edge passes over one filled level for every 20 anions, which in oxides usually puts it 0.2 to 0.7 eV under the highest, and with nitrogen can put it further. Its conduction edge passes over up to as many empty levels that are spread over fewer than ten atoms.", "run_times": ["r²SCAN and HSE06 on the channel's crystal in our DFT code (4 atoms): 11 s on 16 vCPUs (Intel Xeon).", "melt, quench and vibrations of the glass with PET-MAD, 6 runs (118 atoms): 1,243 to 2,029 s each on 4 vCPUs (AMD EPYC, Intel Xeon).", "r²SCAN relaxation of the glass in our DFT code, 6 runs (118 atoms): 107 to 232 s each on 16 vCPUs (AMD EPYC, Intel Xeon).", "levels of the glass in our DFT code, once with HSE06 and twice with dielectric-dependent PBE0, 6 runs (118 atoms): 180 to 576 s each on 16 vCPUs (AMD EPYC, Intel Xeon).", "melt and quench of the insulator on the channel with PET-MAD, 10 runs (306 atoms): 788 to 1,403 s each on 16 vCPUs (AMD EPYC, Intel Xeon).", "r²SCAN relaxation of the stack in our DFT code, 10 runs (396 atoms): 362 to 858 s each on 16 vCPUs (AMD EPYC, Intel Xeon)."]}